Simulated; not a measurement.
{"kind": "a ferroelectric domain wall's energy and its barrier to moving", "material": "HfO₂", "phase": "the polar orthorhombic phase (Pca2₁), with its long axis a, its polar and spacer layers of oxygen stacked along b, and its polar axis c. Its non-polar parent is taken as the cubic fluorite", "condition": "a bulk crystal strained across its polar axis, by −3% in both directions, with c relaxed, as in a film", "wall": "180° wall on (010), with the tetragonal pattern reversed and the polar layers shifted by half a cell", "domains": "B is A under the operation (−a,−b,−c) about a cation's site of the cubic fluorite. The tetragonal pattern is the oxygen columns' alternating shift along a.", "route": "As the wall moves, each oxygen stays within its own tetrahedron of cations.", "method": "Plane-wave PAW DFT at 0 K, with no applied field and no zero-point energy, in our DFT code, whose builds are named with the runs below. The main method is r²SCAN+rVV10, on whose forces the structures were relaxed. The periodic cell has 132 sites and two walls, and is 54 Å long. Its first two vectors are the single domain's, and its third was free, under that domain's own stress, so that the energies are enthalpies. The two domains were joined at a plane and relaxed. After a first, narrower search, the learned potential PET-MAD relaxed 180 shaken or shifted copies of one wall, in 2 rounds that each began from the lowest form so far. DFT relaxed 3 forms, that of the first search included, each with the second wall made an image of the first, and the wall's energy is half of the cell's excess. A form was barred if it changed the middle of a domain, moved the wall, left over 11.5 Å with no polar row, had a monoclinic layer or reversed the polarisation more than once. The step is a climbing elastic band of 19 images, on which one wall moves by 4.87 Å to its next like place, everywhere at once. PET-MAD relaxed 12 starting paths, and DFT 2 of them, with steps that the potential proposed. DFT also began from a band that other functionals had found for this wall, here or in a like crystal. For those starts and steps, a rough term for long-range electric fields was added to the potential. r²SCAN and PBEsol each relaxed the main method's form again, on its own relaxed crystal's lattice, and its band too if that form lasted. The values in LDA and HSE06 are single points on the main method's structures, stretched to each one's own lattice, which tend to agree better than separate relaxations would. Our DFT code's energies are on a 4×4×1 k-mesh through Γ, where the relaxations had it shifted, at a cutoff of 540 eV (510 in HSE06). Its search for lower electronic states was on for each of those points, which were closed shells, without spin. A real wall moves far more easily, by small nuclei and with the help of heat.", "numerical_checks": "In a few early wurtzites and PbTiO₃, VASP's wall energies and barriers on the same structures lay within 3% of these. In 19 walls a search three times as wide changed no energy by over 0.1%, and lowered no barrier by over 3.4 mJ/m² (7%). In short cells of 17 wurtzites and PbTiO₃ the RPA's wall energies lay 3 to 14% over r²SCAN's, and its barriers within 9%. In AgI, CuI and CuBr its energies were 25 to 290% higher, and its barriers up to 41%. In nine fluorites its energies lay within 3%, but for the Pbca wall's, which were about 10 mJ/m² (35 to 71%) lower, and its barriers were up to 54% higher. In longer cells GaN's values moved by under 1%, and the energy and barrier of PbTiO₃'s 90° wall by 1.5 and 11%.", "series": ["The 180° wall on (010), with the tetragonal pattern reversed and the polar layers shifted by half a cell, moving so that each oxygen stays within its own tetrahedron of cations, in bulk HfO₂ that is strained across its polar axis, changing the biaxial strain"], "lab_check": "No measured wall energy, barrier or binding energy was found for HfO₂ or ZrO₂, so these values are unchecked. Of the first twelve 180° walls calculated in Hf₀.₅Zr₀.₅O₂, the main method's lowest is the one that is locally Pbca, which is the one that has been imaged (PMC8814215). That is a weak test, since earlier calculations agree. A preprint's line scans find more La at two of HfO₂'s walls than in the domains (arXiv:2603.15041), and our mark, set beforehand, was that La paired with a vacancy binds by over 0.05 eV at more than half of the walls. It does so at four of the six that were calculated, one of them by only 0.07 eV, and the other two give no binding, since the vacancy hops. That too is weak, as it tests only a sign, and our rule for telling a hop was settled after those runs.", "doubts": ["A step of this wall has several routes, often within about a tenth of each other, which the methods rank differently. All follow the main method's here, so another's own barrier can be lower, the LDA's perhaps by a third.", "Some of these results are doubtful; see the notes after them."], "wall_energy_mJ_per_m2": {"r²SCAN+rVV10": 283.4, "r²SCAN": 283.1, "PBEsol": 249.0, "LDA": 233.6, "HSE06": 268.5}, "barrier_to_one_step_mJ_per_m2": {"r²SCAN+rVV10": 383.0, "PBEsol": 369.1, "LDA": 406.0, "HSE06": 346.3}, "agreement": "The methods agree on the sign of the wall's energy, and span 18% of the largest value. The methods agree on the sign of the barrier, and span 15% of the largest value.", "frame": "The wall lies in the xy plane, with the domain A above it and B below, and a step moves it upwards, so that B grows. From the non-polar parent, A's cations are shifted against its anions towards +x, and B's towards −x, and at a 90° wall both towards +z as well. A row is a line of atoms along x.", "in_r²SCAN+rVV10": {"single_domain": {"lattice_Å": {"a": 5.074, "b": 4.867, "c": 5.148}, "tensile_stress_GPa": {"a": -17.2, "b": -15.8, "c": 0.0}, "change_of_polarisation_as_the_wall_passes_by_Berry_phases_µC_per_cm2": 126.9}, "expansion_across_the_wall_pm": 3, "offset_of_A's_cation_lattice_from_B's_along_x_and_y_pm": [-9, 0], "rows_across_the_wall": {"columns": "element, height above the wall (Å), shift along x (Å) from the middle of its four cations in the cubic parent", "rows": ["O -6.8 -0.004", "O -6.8 -0.005", "O -4.4 0.635", "O -4.4 0.646", "O -1.9 0.016", "O -1.9 -0.017", "O 0.5 -0.634", "O 0.5 -0.612", "O 2.9 0.019", "O 2.9 -0.023", "O 5.4 -0.556", "O 5.4 0.088", "O 7.8 0.087", "O 7.8 -0.550"]}, "bonds_and_charges": {"about": "An ion's neighbours are the counter-ions within 1.27 times the mean of its three shortest bonds.", "in_a_domain": {"Hf": {"ions_by_number_of_neighbours": {"7": 4}, "shortest_mean_longest_bond_Å": [2.0, 2.117, 2.186], "least_and_most_Bader_charge": [2.72, 2.72]}, "O": {"least_and_most_Bader_charge": [-1.37, -1.35]}}, "within_2.9_Å_of_the_wall": {"O": {"least_and_most_Bader_charge": [-1.37, -1.35]}, "Hf": {"ions_by_number_of_neighbours": {"7": 4}, "shortest_mean_longest_bond_Å": [1.995, 2.117, 2.187], "least_and_most_Bader_charge": [2.72, 2.72]}}, "the_same_at_the_top_of_the_step": {"Hf": {"ions_by_number_of_neighbours": {"7": 4, "8": 2}, "shortest_mean_longest_bond_Å": [1.974, 2.149, 2.552], "least_and_most_Bader_charge": [2.72, 2.75]}, "O": {"least_and_most_Bader_charge": [-1.38, -1.34]}}}, "step": {"wall's_area_in_the_cell_Å2": 26.1, "images'_energies_meV": [0, 30, 69, 143, 221, 402, 624, 624, 624, 625, 548, 499, 348, 210, 158, 132, 99, 54, 37, 26, -4], "share_of_the_step's_dipole_by_formal_charges": [0.0, -0.16, -0.18, -0.03, 0.03, 0.12, 0.37, 0.37, 0.37, 0.38, 0.53, 0.69, 0.77, 0.77, 0.82, 0.86, 0.83, 0.83, 0.87, 0.88, 1.0], "furthest_move": "O, by 1.85 Å", "order": "The cell's 2 moving rows go one after another."}}, "in_r²SCAN": {"lattice_Å": {"a": 5.089, "b": 4.879, "c": 5.161}, "tensile_stress_GPa": {"a": -16.7, "b": -15.6, "c": 0.0}, "change_of_polarisation_as_the_wall_passes_by_Berry_phases_µC_per_cm2": 124.2}, "in_PBEsol": {"lattice_Å": {"a": 5.071, "b": 4.867, "c": 5.149}, "tensile_stress_GPa": {"a": -16.3, "b": -15.0, "c": 0.0}, "change_of_polarisation_as_the_wall_passes_by_Berry_phases_µC_per_cm2": 127.2}, "band_edges": {"about": "On the k-mesh, with the potentials lined up in the middles of the domains.", "r²SCAN+rVV10": {"gap_of_a_single_domain_eV": 4.9, "gap_of_the_cell_with_walls_eV": 4.321, "shifts_of_its_valence_and_conduction_edges_eV": [0.45, -0.12]}, "HSE06": {"gap_of_a_single_domain_eV": 6.05, "gap_of_the_cell_with_walls_eV": 5.432, "shifts_of_its_valence_and_conduction_edges_eV": [0.49, -0.13]}}, "structure_in_r²SCAN+rVV10": {"about": "The atoms within 5.5 Å of the plane where the domains were joined, in Å.", "cell": [[5.148, 0.0, 0.0], [0.0, 5.074, 0.0], [0.0, 0.0, 53.596]], "atoms": ["Hf 0.262 -0.188 -4.975", "Hf 2.836 2.699 -4.975", "O 2.180 1.909 -3.255", "O 4.754 0.602 -3.255", "O 2.190 4.442 -4.064", "O 4.765 3.143 -4.064", "Hf 0.254 2.346 -2.346", "Hf 2.828 0.165 -2.346", "O 1.519 1.190 -0.991", "O 4.093 1.321 -0.991", "O 1.486 3.859 -1.490", "O 4.060 3.726 -1.490", "Hf 0.178 -0.190 -0.134", "Hf 2.752 2.701 -0.134", "O 0.818 0.612 1.577", "O 3.392 1.899 1.577", "O 0.839 3.148 0.785", "O 3.414 4.437 0.785", "Hf 0.151 2.354 2.493", "Hf 2.726 0.157 2.493", "O 1.473 1.338 3.819", "O 4.047 1.173 3.819", "O 1.431 3.828 3.424", "O 4.005 3.757 3.424", "Hf 0.183 -0.166 4.763", "Hf 2.757 2.677 4.763"]}, "notes_on_the_results": {"doubts": ["In r²SCAN+rVV10: Even after images were added, an atom moves by over 0.45 Å between two on the band's upper part, so a hump could lie between them.", "In r²SCAN: The band didn't converge, so no barrier that rests on it is given."]}, "run_times": ["r²SCAN+rVV10 relaxation of the unit cell in our DFT code, with starts or steps proposed by the learned potential PET-MAD, and its Berry phases, 3 runs (12 atoms): 73 to 84 s each on 8 vCPUs (AMD EPYC).", "r²SCAN+rVV10 relaxations and elastic bands of a clean wall in our DFT code, with starts or steps proposed by the learned potential PET-MAD and a rough term for long-range fields, 2 runs (132 atoms): 13,818 to 20,190 s each on 16 vCPUs (AMD EPYC).", "search for a wall's forms by the learned potential PET-MAD, with a rough term for long-range fields, 4 runs (132 atoms): 507 to 1,118 s each on 16 vCPUs (AMD EPYC, Intel Xeon).", "r²SCAN+rVV10 relaxation of a clean wall in our DFT code, with starts or steps proposed by the learned potential PET-MAD, 11 runs (132 atoms): 202 to 1,375 s each on 16 vCPUs (AMD EPYC, Intel Xeon).", "search for a wall's paths by the learned potential PET-MAD, with a rough term for long-range fields, 2 runs (132 atoms): 1,315 to 2,006 s each on 16 vCPUs (AMD EPYC, Intel Xeon).", "r²SCAN relaxation of the unit cell in our DFT code, with starts or steps proposed by the learned potential PET-MAD, and its Berry phases, 3 runs (12 atoms): 61 to 109 s each on 8 vCPUs (AMD EPYC).", "r²SCAN relaxations and elastic bands of a clean wall in our DFT code, with starts or steps proposed by the learned potential PET-MAD and a rough term for long-range fields, 2 runs (132 atoms): 13,476 to 13,564 s each on 16 vCPUs (AMD EPYC).", "r²SCAN+rVV10 elastic band of a clean wall in our DFT code, with starts or steps proposed by the learned potential PET-MAD and a rough term for long-range fields, 8 runs (132 atoms): 4,238 to 11,596 s each on 16 vCPUs (AMD EPYC, AMD EPYC 9755).", "r²SCAN relaxation of a clean wall in our DFT code, with starts or steps proposed by the learned potential PET-MAD, 4 runs (132 atoms): 181 to 576 s each on 16 vCPUs (AMD EPYC, AMD EPYC 9755).", "r²SCAN elastic band of a clean wall in our DFT code, with starts or steps proposed by the learned potential PET-MAD and a rough term for long-range fields, 5 runs (132 atoms): 3,498 to 11,783 s each on 16 vCPUs (AMD EPYC, AMD EPYC 9755).", "r²SCAN+rVV10 single points in our DFT code, with a search for lower electronic states (132 atoms): 1,471 s on 16 vCPUs (Intel Xeon 6975P-C).", "LDA relaxation of the unit cell in our DFT code, with starts or steps proposed by the learned potential PET-MAD, and its Berry phases, 2 runs (12 atoms): 55 to 117 s each on 8 vCPUs (AMD EPYC).", "LDA single points in our DFT code, with a search for lower electronic states (132 atoms): 429 s on 16 vCPUs (AMD EPYC 9755).", "HSE06 relaxation of the unit cell in our DFT code, with starts or steps proposed by the learned potential PET-MAD, 2 runs (12 atoms): 63 to 98 s each on 8 vCPUs (AMD EPYC).", "HSE06 single points in our DFT code, with a search for lower electronic states (132 atoms): 185 s on one H100.", "r²SCAN single points in our DFT code, with a search for lower electronic states (132 atoms): 737 s on 16 vCPUs (AMD EPYC).", "PBEsol relaxation of the unit cell in our DFT code, with starts or steps proposed by the learned potential PET-MAD, and its Berry phases, 2 runs (12 atoms): 63 to 84 s each on 8 vCPUs (AMD EPYC).", "PBEsol relaxations and elastic bands of a clean wall in our DFT code, with starts or steps proposed by the learned potential PET-MAD and a rough term for long-range fields (132 atoms): 13,513 s on 16 vCPUs (AMD EPYC).", "PBEsol relaxation of a clean wall in our DFT code, with starts or steps proposed by the learned potential PET-MAD, 2 runs (132 atoms): 311 to 361 s each on 16 vCPUs (AMD EPYC 9755).", "PBEsol elastic band of a clean wall in our DFT code, with starts or steps proposed by the learned potential PET-MAD and a rough term for long-range fields (132 atoms): 3,339 s on 16 vCPUs (AMD EPYC).", "PBEsol single points in our DFT code, with a search for lower electronic states (132 atoms): 485 s on 16 vCPUs (Intel Xeon Platinum 8488C)."]}